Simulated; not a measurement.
{"material": "amorphous Y₀.₇Hf₀.₃O₁.₆₅ on 4H-SiC", "family": "amorphous insulators on GaN and silicon carbide", "design": {"channel": "4H-SiC", "host": "Y", "guest": "Hf", "share": 0.3, "nitrogen": 0}, "what": "one periodic stack of amorphous Y₀.₇Hf₀.₃O₁.₆₅ and 4H-SiC(0001), with two interfaces", "formula": "Hf10Y24C120H24O68Si120", "method": "Quenched from the melt with the learned potential PET-MAD, and partly relaxed in r²SCAN with the channel's inner planes held. The barriers use this stack's line-up, HSE06 edges for the channel, and dielectric-dependent PBE0 edges for the vibrating glass. The channel is two mirrored halves, whose backs are capped with hydrogen and face each other across a gap.", "check_against_measurements": {"summary": "Barriers for holes were compared with 18 photoemission values from three groups, mostly of simple oxides on GaN. A change of insulator within one group's values was 0.63 eV off, against 1.03 eV for predicting no change, but among the metal oxides alone it was hardly better than predicting no change. Barriers for electrons failed the same check (1.6 eV off, no better than no change), and oxynitrides, the interface's own dipole and the other properties are unchecked.", "properties": {"barrier for holes": {"bar": "missed, with an error in a change of 0.63 eV, where 0.5 was allowed and predicting no change gives 1.03", "least_change_taken_as_resolved": "0.65 eV"}}, "failed": {"barrier for electrons": "an error in a change of 1.63 eV, against a bar of 0.50 and 1.60 for predicting no change"}}, "known_limit": "Against 12 measured cases on GaN and SiC, ten of this method's conduction edges were within about 0.8 eV, as often high as low. MgO's was about 3 eV too low, and that of an oxide of Al and Ti 1.5 eV too high. So a change in the barrier for electrons between insulators was no better than predicting none.", "caveats": ["By our own rule, a cell is partly crystallised if its cations' strongest Bragg peak is over half a perfect crystal's. Glassy ones have 0.15 to 0.4 of it, and some lie between.", "The hybrid's gaps of these glasses can miss those of real films by about 2 eV either way. Silica's is 9.9 eV against a measured 8.9 (Afanas'ev and Stesmans, 2000), and MgO's barriers on GaN are 2.3 eV for holes and 0.1 for electrons, against a measured 1.2 and 2.8 (Supardan and colleagues, 2019)."], "quench_ps": 13.8, "partly_crystallised": false, "strongest_bragg_peak_of_the_cations": 0.483, "barriers_ev": {"electrons": 0.55, "holes": 2.205}, "r2scan_gap_at_one_k_point_ev": 2.85, "largest_force_left_ev_angstrom": 0.095, "structure_from_learned_potential": {"lattice_angstrom": [[9.228, 5.328, 0.0], [-9.228, 5.328, 0.0], [0.0, 0.0, 44.882]], "sites_fractional": [["Si", 0.996, 0.4978, 0.6109], ["Si", 0.1682, 0.8322, 0.6116], ["Si", 0.0018, 0.0034, 0.6117], ["Si", 0.1657, 0.3358, 0.6104], ["Si", 0.3343, 0.6672, 0.61], ["Si", 0.3332, 0.1659, 0.6092], ["Si", 0.4954, 0.4979, 0.6094], ["Si", 0.6677, 0.8376, 0.6115], ["Si", 0.4996, 0.9994, 0.6111], ["Si", 0.6663, 0.3339, 0.6119], ["Si", 0.8321, 0.6689, 0.6126], ["Si", 0.8312, 0.1671, 0.6098], ["C", 0.1646, 0.6643, 0.5971], ["C", 0.3332, 0.9984, 0.5965], ["C", 0.1661, 0.1681, 0.5968], ["C", 0.3314, 0.5, 0.5957], ["C", 0.5012, 0.8347, 0.5967], ["C", 0.5012, 0.3333, 0.5964], ["C", 0.6659, 0.6686, 0.5977], ["C", 0.8347, 0.0015, 0.597], ["C", 0.665, 0.1677, 0.5969], ["C", 0.8312, 0.5017, 0.5977], ["C", 0.9999, 0.8346, 0.5982], ["C", 0.998, 0.3332, 0.5964], ["Si", 0.166, 0.6661, 0.5548], ["Si", 0.3333, 0.9993, 0.5546], ["Si", 0.1661, 0.1666, 0.5546], ["Si", 0.3328, 0.4999, 0.5541], ["Si", 0.5004, 0.8337, 0.5546], ["Si", 0.5007, 0.3332, 0.5544], ["Si", 0.6668, 0.6674, 0.555], ["Si", 0.8336, 0.0001, 0.5547], ["Si", 0.6661, 0.167, 0.5547], ["Si", 0.8327, 0.5004, 0.555], ["Si", 0.9998, 0.8335, 0.5553], ["Si", 0.9997, 0.3334, 0.5544], ["C", 0.1667, 0.5, 0.5406], ["C", 0.3333, 0.8333, 0.5406], ["C", 0.1667, 1.0, 0.5406], ["C", 0.3333, 0.3333, 0.5406], ["C", 0.5, 0.6667, 0.5406], ["C", 0.5, 0.1667, 0.5406], ["C", 0.6667, 0.5, 0.5406], ["C", 0.8333, 0.8333, 0.5406], ["C", 0.6667, 1.0, 0.5406], ["C", 0.8333, 0.3333, 0.5406], ["C", 0.0, 0.6667, 0.5406], ["C", 0.0, 0.1667, 0.5406], ["Si", 0.1667, 0.5, 0.4984], ["Si", 0.3333, 0.8333, 0.4984], ["Si", 0.1667, 1.0, 0.4984], ["Si", 0.3333, 0.3333, 0.4984], ["Si", 0.5, 0.6667, 0.4984], ["Si", 0.5, 0.1667, 0.4984], ["Si", 0.6667, 0.5, 0.4984], ["Si", 0.8333, 0.8333, 0.4984], ["Si", 0.6667, 1.0, 0.4984], ["Si", 0.8333, 0.3333, 0.4984], ["Si", 0.0, 0.6667, 0.4984], ["Si", 0.0, 0.1667, 0.4984], ["C", 0.1667, 0.6667, 0.4843], ["C", 0.3333, 0.0, 0.4843], ["C", 0.1667, 0.1667, 0.4843], ["C", 0.3333, 0.5, 0.4843], ["C", 0.5, 0.8333, 0.4843], ["C", 0.5, 0.3333, 0.4843], ["C", 0.6667, 0.6667, 0.4843], ["C", 0.8333, 0.0, 0.4843], ["C", 0.6667, 0.1667, 0.4843], ["C", 0.8333, 0.5, 0.4843], ["C", 0.0, 0.8333, 0.4843], ["C", 0.0, 0.3333, 0.4843], ["Si", 0.1667, 0.6667, 0.4423], ["Si", 0.3333, 0.0, 0.4423], ["Si", 0.1667, 0.1667, 0.4423], ["Si", 0.3333, 0.5, 0.4423], ["Si", 0.5, 0.8333, 0.4423], ["Si", 0.5, 0.3333, 0.4423], ["Si", 0.6667, 0.6667, 0.4423], ["Si", 0.8333, 0.0, 0.4423], ["Si", 0.6667, 0.1667, 0.4423], ["Si", 0.8333, 0.5, 0.4423], ["Si", 0.0, 0.8333, 0.4423], ["Si", 0.0, 0.3333, 0.4423], ["C", 1.0, 0.5, 0.4284], ["C", 0.1667, 0.8333, 0.4284], ["C", 0.0, 0.0, 0.4284], ["C", 0.1667, 0.3333, 0.4284], ["C", 0.3333, 0.6667, 0.4284], ["C", 0.3333, 0.1667, 0.4284], ["C", 0.5, 0.5, 0.4284], ["C", 0.6667, 0.8333, 0.4284], ["C", 0.5, 1.0, 0.4284], ["C", 0.6667, 0.3333, 0.4284], ["C", 0.8333, 0.6667, 0.4284], ["C", 0.8333, 0.1667, 0.4284], ["Si", 1.0, 0.5, 0.3862], ["Si", 0.1667, 0.8333, 0.3862], ["Si", 0.0, 0.0, 0.3862], ["Si", 0.1667, 0.3333, 0.3862], ["Si", 0.3333, 0.6667, 0.3862], ["Si", 0.3333, 0.1667, 0.3862], ["Si", 0.5, 0.5, 0.3862], ["Si", 0.6667, 0.8333, 0.3862], ["Si", 0.5, 1.0, 0.3862], ["Si", 0.6667, 0.3333, 0.3862], ["Si", 0.8333, 0.6667, 0.3862], ["Si", 0.8333, 0.1667, 0.3862], ["C", 0.1667, 0.6667, 0.3721], ["C", 0.3333, 0.0, 0.3721], ["C", 0.1667, 0.1667, 0.3721], ["C", 0.3333, 0.5, 0.3721], ["C", 0.5, 0.8333, 0.3721], ["C", 0.5, 0.3333, 0.3721], ["C", 0.6667, 0.6667, 0.3721], ["C", 0.8333, 0.0, 0.3721], ["C", 0.6667, 0.1667, 0.3721], ["C", 0.8333, 0.5, 0.3721], ["C", 0.0, 0.8333, 0.3721], ["C", 0.0, 0.3333, 0.3721], ["H", 0.1667, 0.6667, 0.3483], ["H", 0.3333, 0.0, 0.3483], ["H", 0.1667, 0.1667, 0.3483], ["H", 0.3333, 0.5, 0.3483], ["H", 0.5, 0.8333, 0.3483], ["H", 0.5, 0.3333, 0.3483], ["H", 0.6667, 0.6667, 0.3483], ["H", 0.8333, 0.0, 0.3483], ["H", 0.6667, 0.1667, 0.3483], ["H", 0.8333, 0.5, 0.3483], ["H", 0.0, 0.8333, 0.3483], ["H", 0.0, 0.3333, 0.3483], ["Si", 0.996, 0.502, 0.9976], ["Si", 0.174, 0.8405, 0.9998], ["Si", 0.0012, 0.0012, 0.9993], ["Si", 0.1609, 0.3309, 1.0], ["Si", 0.3344, 0.664, 0.9973], ["Si", 0.3361, 0.1773, 0.0007], ["Si", 0.5082, 0.5064, 0.0028], ["Si", 0.6686, 0.8327, 0.9999], ["Si", 0.5023, 0.004, 0.9992], ["Si", 0.6653, 0.3364, 0.0004], ["Si", 0.8373, 0.6709, 0.001], ["Si", 0.8336, 0.1646, 0.9993], ["C", 0.168, 0.6674, 0.0118], ["C", 0.3379, 0.0077, 0.0135], ["C", 0.1655, 0.168, 0.0142], ["C", 0.3329, 0.4987, 0.013], ["C", 0.4996, 0.8336, 0.0125], ["C", 0.5019, 0.3374, 0.0155], ["C", 0.6722, 0.672, 0.0156], ["C", 0.8341, 0.0001, 0.0137], ["C", 0.6686, 0.1682, 0.0133], ["C", 0.8338, 0.5024, 0.0141], ["C", 0.0051, 0.837, 0.0137], ["C", 0.9973, 0.3355, 0.013], ["Si", 0.1668, 0.6664, 0.0551], ["Si", 0.3342, 0.0013, 0.0559], ["Si", 0.1662, 0.1667, 0.0562], ["Si", 0.3327, 0.4998, 0.0558], ["Si", 0.4996, 0.8333, 0.0554], ["Si", 0.5003, 0.3338, 0.0569], ["Si", 0.668, 0.6679, 0.0569], ["Si", 0.8334, 0.0001, 0.0559], ["Si", 0.6671, 0.1666, 0.0558], ["Si", 0.8337, 0.5003, 0.056], ["Si", 0.0011, 0.8342, 0.056], ["Si", 0.9992, 0.3339, 0.0556], ["C", 0.1667, 0.5, 0.07], ["C", 0.3333, 0.8333, 0.07], ["C", 0.1667, 1.0, 0.07], ["C", 0.3333, 0.3333, 0.07], ["C", 0.5, 0.6667, 0.07], ["C", 0.5, 0.1667, 0.07], ["C", 0.6667, 0.5, 0.07], ["C", 0.8333, 0.8333, 0.07], ["C", 0.6667, 1.0, 0.07], ["C", 0.8333, 0.3333, 0.07], ["C", 0.0, 0.6667, 0.07], ["C", 0.0, 0.1667, 0.07], ["Si", 0.1667, 0.5, 0.1122], ["Si", 0.3333, 0.8333, 0.1122], ["Si", 0.1667, 1.0, 0.1122], ["Si", 0.3333, 0.3333, 0.1122], ["Si", 0.5, 0.6667, 0.1122], ["Si", 0.5, 0.1667, 0.1122], ["Si", 0.6667, 0.5, 0.1122], ["Si", 0.8333, 0.8333, 0.1122], ["Si", 0.6667, 1.0, 0.1122], ["Si", 0.8333, 0.3333, 0.1122], ["Si", 0.0, 0.6667, 0.1122], ["Si", 0.0, 0.1667, 0.1122], ["C", 0.1667, 0.6667, 0.1263], ["C", 0.3333, 0.0, 0.1263], ["C", 0.1667, 0.1667, 0.1263], ["C", 0.3333, 0.5, 0.1263], ["C", 0.5, 0.8333, 0.1263], ["C", 0.5, 0.3333, 0.1263], ["C", 0.6667, 0.6667, 0.1263], ["C", 0.8333, 0.0, 0.1263], ["C", 0.6667, 0.1667, 0.1263], ["C", 0.8333, 0.5, 0.1263], ["C", 0.0, 0.8333, 0.1263], ["C", 0.0, 0.3333, 0.1263], ["Si", 0.1667, 0.6667, 0.1683], ["Si", 0.3333, 0.0, 0.1683], ["Si", 0.1667, 0.1667, 0.1683], ["Si", 0.3333, 0.5, 0.1683], ["Si", 0.5, 0.8333, 0.1683], ["Si", 0.5, 0.3333, 0.1683], ["Si", 0.6667, 0.6667, 0.1683], ["Si", 0.8333, 0.0, 0.1683], ["Si", 0.6667, 0.1667, 0.1683], ["Si", 0.8333, 0.5, 0.1683], ["Si", 0.0, 0.8333, 0.1683], ["Si", 0.0, 0.3333, 0.1683], ["C", 1.0, 0.5, 0.1822], ["C", 0.1667, 0.8333, 0.1822], ["C", 0.0, 0.0, 0.1822], ["C", 0.1667, 0.3333, 0.1822], ["C", 0.3333, 0.6667, 0.1822], ["C", 0.3333, 0.1667, 0.1822], ["C", 0.5, 0.5, 0.1822], ["C", 0.6667, 0.8333, 0.1822], ["C", 0.5, 1.0, 0.1822], ["C", 0.6667, 0.3333, 0.1822], ["C", 0.8333, 0.6667, 0.1822], ["C", 0.8333, 0.1667, 0.1822], ["Si", 1.0, 0.5, 0.2244], ["Si", 0.1667, 0.8333, 0.2244], ["Si", 0.0, 0.0, 0.2244], ["Si", 0.1667, 0.3333, 0.2244], ["Si", 0.3333, 0.6667, 0.2244], ["Si", 0.3333, 0.1667, 0.2244], ["Si", 0.5, 0.5, 0.2244], ["Si", 0.6667, 0.8333, 0.2244], ["Si", 0.5, 1.0, 0.2244], ["Si", 0.6667, 0.3333, 0.2244], ["Si", 0.8333, 0.6667, 0.2244], ["Si", 0.8333, 0.1667, 0.2244], ["C", 0.1667, 0.6667, 0.2385], ["C", 0.3333, 0.0, 0.2385], ["C", 0.1667, 0.1667, 0.2385], ["C", 0.3333, 0.5, 0.2385], ["C", 0.5, 0.8333, 0.2385], ["C", 0.5, 0.3333, 0.2385], ["C", 0.6667, 0.6667, 0.2385], ["C", 0.8333, 0.0, 0.2385], ["C", 0.6667, 0.1667, 0.2385], ["C", 0.8333, 0.5, 0.2385], ["C", 0.0, 0.8333, 0.2385], ["C", 0.0, 0.3333, 0.2385], ["H", 0.1667, 0.6667, 0.2623], ["H", 0.3333, 0.0, 0.2623], ["H", 0.1667, 0.1667, 0.2623], ["H", 0.3333, 0.5, 0.2623], ["H", 0.5, 0.8333, 0.2623], ["H", 0.5, 0.3333, 0.2623], ["H", 0.6667, 0.6667, 0.2623], ["H", 0.8333, 0.0, 0.2623], ["H", 0.6667, 0.1667, 0.2623], ["H", 0.8333, 0.5, 0.2623], ["H", 0.0, 0.8333, 0.2623], ["H", 0.0, 0.3333, 0.2623], ["O", 0.183, 0.2996, 0.7705], ["Y", 0.0243, 0.4323, 0.8711], ["Y", 0.7669, 0.8652, 0.8688], ["O", 0.6557, 0.3341, 0.9646], ["O", 0.635, 0.2451, 0.8957], ["O", 0.6778, 0.8583, 0.6483], ["Y", 0.6006, 0.3853, 0.7414], ["O", 0.0952, 0.8017, 0.7278], ["O", 0.9583, 0.2871, 0.9088], ["Y", 0.3398, 0.042, 0.9334], ["O", 0.6929, 0.6553, 0.8453], ["O", 0.1708, 0.8279, 0.6476], ["O", 0.8245, 0.6689, 0.6498], ["O", 0.3296, 0.8212, 0.8313], ["Y", 0.8207, 0.3443, 0.8073], ["O", 0.1453, 0.3177, 0.9631], ["O", 0.1989, 0.0081, 0.7807], ["Y", 0.4718, 0.1405, 0.6789], ["Y", 0.0138, 0.2974, 0.7422], ["O", 0.2441, 0.0672, 0.7036], ["Hf", 0.8331, 0.3191, 0.6783], ["O", 0.6794, 0.9403, 0.7127], ["Y", 0.6798, 0.4772, 0.873], ["O", 0.3709, 0.5951, 0.7968], ["O", 0.9134, 0.9182, 0.7047], ["O", 0.8215, 0.6359, 0.9062], ["O", 0.9177, 0.1991, 0.6977], ["O", 0.6345, 0.7756, 0.9074], ["Hf", 0.2538, 0.7076, 0.7947], ["Y", 0.736, 0.7679, 0.7335], ["O", 0.0266, 0.8898, 0.8496], ["O", 0.5493, 0.5555, 0.7543], ["O", 0.0011, 0.0099, 0.6492], ["O", 0.8483, 0.4427, 0.8527], ["O", 0.6752, 0.2449, 0.7092], ["O", 0.1893, 0.8561, 0.9632], ["O", 0.2037, 0.2129, 0.9106], ["O", 0.531, 0.5214, 0.9666], ["O", 0.3343, 0.1657, 0.6452], ["O", 0.6822, 0.006, 0.8596], ["Y", 0.9704, 0.5903, 0.7461], ["Hf", 0.555, 0.0844, 0.866], ["O", 0.342, 0.2014, 0.9643], ["Y", 0.2082, 0.8266, 0.8681], ["O", 0.5982, 0.1966, 0.8265], ["Y", 0.4993, 0.833, 0.9339], ["Y", 0.1712, 0.5212, 0.6775], ["O", 0.2097, 0.3833, 0.7103], ["O", 0.9997, 0.0087, 0.963], ["O", 0.1509, 0.9228, 0.9061], ["Y", 0.5893, 0.6091, 0.8021], ["O", 0.9773, 0.5018, 0.9608], ["Y", 0.0482, 0.8496, 0.6823], ["Hf", 0.0021, 0.1484, 0.9322], ["O", 0.672, 0.3317, 0.6495], ["Y", 0.0225, 0.7026, 0.9319], ["O", 0.1592, 0.2038, 0.8391], ["Hf", 0.2294, 0.372, 0.8101], ["Hf", 0.1423, 0.078, 0.8736], ["O", 0.5341, 0.4822, 0.9091], ["Y", 0.3884, 0.1592, 0.8092], ["Y", 0.6124, 0.0611, 0.7445], ["Hf", 0.6374, 0.5484, 0.677], ["O", 0.3396, 0.6693, 0.6462], ["O", 0.3377, 0.0803, 0.859], ["O", 0.5, 0.0051, 0.962], ["O", 0.4745, 0.1639, 0.7602], ["O", 0.3431, 0.6546, 0.9606], ["O", 0.4903, 0.3561, 0.6967], ["O", 0.3724, 0.8623, 0.7659], ["Y", 0.259, 0.2594, 0.6799], ["O", 0.9811, 0.4794, 0.6476], ["O", 0.4203, 0.9315, 0.899], ["Y", 0.484, 0.8225, 0.6817], ["O", 0.1118, 0.6317, 0.8946], ["O", 0.132, 0.5285, 0.7613], ["O", 0.7779, 0.5893, 0.7142], ["O", 0.772, 0.4631, 0.7752], ["O", 0.3129, 0.674, 0.7089], ["Y", 0.7901, 0.3035, 0.935], ["O", 0.8379, 0.1585, 0.962], ["O", 0.9753, 0.4599, 0.7078], ["O", 0.0573, 0.695, 0.7932], ["O", 0.7914, 0.7997, 0.7815], ["O", 0.9472, 0.0217, 0.8953], ["O", 0.8419, 0.6797, 0.9644], ["O", 0.4853, 0.486, 0.6454], ["O", 0.4323, 0.3802, 0.8136], ["O", 0.8254, 0.1659, 0.6467], ["Hf", 0.6808, 0.6526, 0.9345], ["O", 0.1665, 0.3444, 0.6468], ["Y", 0.3484, 0.3908, 0.9384], ["Y", 0.9984, 0.8552, 0.802], ["Y", 0.3446, 0.5489, 0.7419], ["O", 0.4328, 0.9741, 0.7111], ["O", 0.0825, 0.4273, 0.8245], ["O", 0.815, 0.2028, 0.7692], ["Hf", 0.2802, 0.9734, 0.7417], ["Hf", 0.8372, 0.0087, 0.6774], ["O", 0.5696, 0.6638, 0.6972], ["O", 0.6662, 0.8184, 0.9634], ["O", 0.5028, 0.9984, 0.6477]]}, "structure_after_r2scan": {"lattice_angstrom": [[9.228, 5.328, 0.0], [-9.228, 5.328, 0.0], [0.0, 0.0, 44.882]], "sites_fractional": [["Si", 0.9956, 0.4957, 0.6103], ["Si", 0.1679, 0.831, 0.6116], ["Si", 0.0013, 0.0013, 0.6117], ["Si", 0.1658, 0.3325, 0.6103], ["Si", 0.3327, 0.6644, 0.6094], ["Si", 0.3317, 0.1651, 0.6096], ["Si", 0.4952, 0.4971, 0.6087], ["Si", 0.667, 0.8353, 0.6109], ["Si", 0.4989, 0.9978, 0.6106], ["Si", 0.6649, 0.3322, 0.6113], ["Si", 0.8301, 0.6655, 0.6127], ["Si", 0.8308, 0.1647, 0.6095], ["C", 0.1638, 0.6632, 0.5968], ["C", 0.3327, 0.9981, 0.5966], ["C", 0.1651, 0.1657, 0.5966], ["C", 0.3304, 0.4977, 0.5954], ["C", 0.5001, 0.8327, 0.5965], ["C", 0.4999, 0.3316, 0.5962], ["C", 0.6658, 0.6672, 0.5974], ["C", 0.8344, 0.9997, 0.5968], ["C", 0.665, 0.1663, 0.5968], ["C", 0.8307, 0.4999, 0.5975], ["C", 0.9987, 0.8323, 0.5985], ["C", 0.9982, 0.3311, 0.5964], ["Si", 0.1658, 0.6659, 0.5547], ["Si", 0.3332, 0.9994, 0.5547], ["Si", 0.166, 0.1662, 0.5546], ["Si", 0.3324, 0.4993, 0.554], ["Si", 0.5002, 0.8333, 0.5545], ["Si", 0.5004, 0.3327, 0.5544], ["Si", 0.667, 0.6672, 0.5549], ["Si", 0.8338, 0.9999, 0.5546], ["Si", 0.666, 0.1668, 0.5546], ["Si", 0.8326, 0.5002, 0.555], ["Si", 0.9995, 0.833, 0.5554], ["Si", 0.9999, 0.333, 0.5544], ["C", 0.1667, 0.5, 0.5406], ["C", 0.3333, 0.8333, 0.5406], ["C", 0.1667, 1.0, 0.5406], ["C", 0.3333, 0.3333, 0.5406], ["C", 0.5, 0.6667, 0.5406], ["C", 0.5, 0.1667, 0.5406], ["C", 0.6667, 0.5, 0.5406], ["C", 0.8333, 0.8333, 0.5406], ["C", 0.6667, 1.0, 0.5406], ["C", 0.8333, 0.3333, 0.5406], ["C", 0.0, 0.6667, 0.5406], ["C", 0.0, 0.1667, 0.5406], ["Si", 0.1667, 0.5, 0.4984], ["Si", 0.3333, 0.8333, 0.4984], ["Si", 0.1667, 1.0, 0.4984], ["Si", 0.3333, 0.3333, 0.4984], ["Si", 0.5, 0.6667, 0.4984], ["Si", 0.5, 0.1667, 0.4984], ["Si", 0.6667, 0.5, 0.4984], ["Si", 0.8333, 0.8333, 0.4984], ["Si", 0.6667, 1.0, 0.4984], ["Si", 0.8333, 0.3333, 0.4984], ["Si", 0.0, 0.6667, 0.4984], ["Si", 0.0, 0.1667, 0.4984], ["C", 0.1667, 0.6667, 0.4843], ["C", 0.3333, 0.0, 0.4843], ["C", 0.1667, 0.1667, 0.4843], ["C", 0.3333, 0.5, 0.4843], ["C", 0.5, 0.8333, 0.4843], ["C", 0.5, 0.3333, 0.4843], ["C", 0.6667, 0.6667, 0.4843], ["C", 0.8333, 0.0, 0.4843], ["C", 0.6667, 0.1667, 0.4843], ["C", 0.8333, 0.5, 0.4843], ["C", 0.0, 0.8333, 0.4843], ["C", 0.0, 0.3333, 0.4843], ["Si", 0.1667, 0.6667, 0.4423], ["Si", 0.3333, 0.0, 0.4423], ["Si", 0.1667, 0.1667, 0.4423], ["Si", 0.3333, 0.5, 0.4423], ["Si", 0.5, 0.8333, 0.4423], ["Si", 0.5, 0.3333, 0.4423], ["Si", 0.6667, 0.6667, 0.4423], ["Si", 0.8333, 0.0, 0.4423], ["Si", 0.6667, 0.1667, 0.4423], ["Si", 0.8333, 0.5, 0.4423], ["Si", 0.0, 0.8333, 0.4423], ["Si", 0.0, 0.3333, 0.4423], ["C", 1.0, 0.5, 0.4284], ["C", 0.1667, 0.8333, 0.4284], ["C", 0.0, 0.0, 0.4284], ["C", 0.1667, 0.3333, 0.4284], ["C", 0.3333, 0.6667, 0.4284], ["C", 0.3333, 0.1667, 0.4284], ["C", 0.5, 0.5, 0.4284], ["C", 0.6667, 0.8333, 0.4284], ["C", 0.5, 1.0, 0.4284], ["C", 0.6667, 0.3333, 0.4284], ["C", 0.8333, 0.6667, 0.4284], ["C", 0.8333, 0.1667, 0.4284], ["Si", 1.0, 0.5, 0.3862], ["Si", 0.1667, 0.8333, 0.3862], ["Si", 0.0, 0.0, 0.3862], ["Si", 0.1667, 0.3333, 0.3862], ["Si", 0.3333, 0.6667, 0.3862], ["Si", 0.3333, 0.1667, 0.3862], ["Si", 0.5, 0.5, 0.3862], ["Si", 0.6667, 0.8333, 0.3862], ["Si", 0.5, 1.0, 0.3862], ["Si", 0.6667, 0.3333, 0.3862], ["Si", 0.8333, 0.6667, 0.3862], ["Si", 0.8333, 0.1667, 0.3862], ["C", 0.1667, 0.6667, 0.3721], ["C", 0.3333, 0.0, 0.3721], ["C", 0.1667, 0.1667, 0.3721], ["C", 0.3333, 0.5, 0.3721], ["C", 0.5, 0.8333, 0.3721], ["C", 0.5, 0.3333, 0.3721], ["C", 0.6667, 0.6667, 0.3721], ["C", 0.8333, 0.0, 0.3721], ["C", 0.6667, 0.1667, 0.3721], ["C", 0.8333, 0.5, 0.3721], ["C", 0.0, 0.8333, 0.3721], ["C", 0.0, 0.3333, 0.3721], ["H", 0.1667, 0.6667, 0.3483], ["H", 0.3333, 0.0, 0.3483], ["H", 0.1667, 0.1667, 0.3483], ["H", 0.3333, 0.5, 0.3483], ["H", 0.5, 0.8333, 0.3483], ["H", 0.5, 0.3333, 0.3483], ["H", 0.6667, 0.6667, 0.3483], ["H", 0.8333, 0.0, 0.3483], ["H", 0.6667, 0.1667, 0.3483], ["H", 0.8333, 0.5, 0.3483], ["H", 0.0, 0.8333, 0.3483], ["H", 0.0, 0.3333, 0.3483], ["Si", 0.9958, 0.4994, 0.9982], ["Si", 0.1708, 0.8373, 0.9999], ["Si", 0.0008, 0.999, 0.0003], ["Si", 0.1621, 0.3299, 0.9999], ["Si", 0.334, 0.665, 0.9975], ["Si", 0.3362, 0.1741, 0.0014], ["Si", 0.5066, 0.5048, 0.0027], ["Si", 0.6686, 0.8313, 0.0], ["Si", 0.5011, 0.003, 0.9989], ["Si", 0.6656, 0.336, 0.0004], ["Si", 0.8366, 0.6688, 0.001], ["Si", 0.833, 0.1621, 0.9998], ["C", 0.1671, 0.6661, 0.012], ["C", 0.3361, 0.0043, 0.0136], ["C", 0.166, 0.1669, 0.0144], ["C", 0.3326, 0.4987, 0.0129], ["C", 0.5002, 0.8339, 0.0125], ["C", 0.5018, 0.3364, 0.0155], ["C", 0.6713, 0.6698, 0.0154], ["C", 0.8336, 0.9983, 0.0141], ["C", 0.668, 0.1672, 0.0132], ["C", 0.8338, 0.5011, 0.0142], ["C", 0.0036, 0.8346, 0.0141], ["C", 0.9979, 0.3334, 0.013], ["Si", 0.1665, 0.6662, 0.0552], ["Si", 0.3339, 0.0007, 0.0559], ["Si", 0.1664, 0.1666, 0.0562], ["Si", 0.3326, 0.4996, 0.0557], ["Si", 0.4998, 0.8334, 0.0553], ["Si", 0.5004, 0.3338, 0.0568], ["Si", 0.6679, 0.6674, 0.0568], ["Si", 0.8331, 0.9995, 0.0561], ["Si", 0.6669, 0.1664, 0.0557], ["Si", 0.8336, 0.5001, 0.056], ["Si", 0.0007, 0.8335, 0.0561], ["Si", 0.9993, 0.3335, 0.0556], ["C", 0.1667, 0.5, 0.07], ["C", 0.3333, 0.8333, 0.07], ["C", 0.1667, 1.0, 0.07], ["C", 0.3333, 0.3333, 0.07], ["C", 0.5, 0.6667, 0.07], ["C", 0.5, 0.1667, 0.07], ["C", 0.6667, 0.5, 0.07], ["C", 0.8333, 0.8333, 0.07], ["C", 0.6667, 1.0, 0.07], ["C", 0.8333, 0.3333, 0.07], ["C", 0.0, 0.6667, 0.07], ["C", 0.0, 0.1667, 0.07], ["Si", 0.1667, 0.5, 0.1122], ["Si", 0.3333, 0.8333, 0.1122], ["Si", 0.1667, 1.0, 0.1122], ["Si", 0.3333, 0.3333, 0.1122], ["Si", 0.5, 0.6667, 0.1122], ["Si", 0.5, 0.1667, 0.1122], ["Si", 0.6667, 0.5, 0.1122], ["Si", 0.8333, 0.8333, 0.1122], ["Si", 0.6667, 1.0, 0.1122], ["Si", 0.8333, 0.3333, 0.1122], ["Si", 0.0, 0.6667, 0.1122], ["Si", 0.0, 0.1667, 0.1122], ["C", 0.1667, 0.6667, 0.1263], ["C", 0.3333, 0.0, 0.1263], ["C", 0.1667, 0.1667, 0.1263], ["C", 0.3333, 0.5, 0.1263], ["C", 0.5, 0.8333, 0.1263], ["C", 0.5, 0.3333, 0.1263], ["C", 0.6667, 0.6667, 0.1263], ["C", 0.8333, 0.0, 0.1263], ["C", 0.6667, 0.1667, 0.1263], ["C", 0.8333, 0.5, 0.1263], ["C", 0.0, 0.8333, 0.1263], ["C", 0.0, 0.3333, 0.1263], ["Si", 0.1667, 0.6667, 0.1683], ["Si", 0.3333, 0.0, 0.1683], ["Si", 0.1667, 0.1667, 0.1683], ["Si", 0.3333, 0.5, 0.1683], ["Si", 0.5, 0.8333, 0.1683], ["Si", 0.5, 0.3333, 0.1683], ["Si", 0.6667, 0.6667, 0.1683], ["Si", 0.8333, 0.0, 0.1683], ["Si", 0.6667, 0.1667, 0.1683], ["Si", 0.8333, 0.5, 0.1683], ["Si", 0.0, 0.8333, 0.1683], ["Si", 0.0, 0.3333, 0.1683], ["C", 1.0, 0.5, 0.1822], ["C", 0.1667, 0.8333, 0.1822], ["C", 0.0, 0.0, 0.1822], ["C", 0.1667, 0.3333, 0.1822], ["C", 0.3333, 0.6667, 0.1822], ["C", 0.3333, 0.1667, 0.1822], ["C", 0.5, 0.5, 0.1822], ["C", 0.6667, 0.8333, 0.1822], ["C", 0.5, 1.0, 0.1822], ["C", 0.6667, 0.3333, 0.1822], ["C", 0.8333, 0.6667, 0.1822], ["C", 0.8333, 0.1667, 0.1822], ["Si", 1.0, 0.5, 0.2244], ["Si", 0.1667, 0.8333, 0.2244], ["Si", 0.0, 0.0, 0.2244], ["Si", 0.1667, 0.3333, 0.2244], ["Si", 0.3333, 0.6667, 0.2244], ["Si", 0.3333, 0.1667, 0.2244], ["Si", 0.5, 0.5, 0.2244], ["Si", 0.6667, 0.8333, 0.2244], ["Si", 0.5, 1.0, 0.2244], ["Si", 0.6667, 0.3333, 0.2244], ["Si", 0.8333, 0.6667, 0.2244], ["Si", 0.8333, 0.1667, 0.2244], ["C", 0.1667, 0.6667, 0.2385], ["C", 0.3333, 0.0, 0.2385], ["C", 0.1667, 0.1667, 0.2385], ["C", 0.3333, 0.5, 0.2385], ["C", 0.5, 0.8333, 0.2385], ["C", 0.5, 0.3333, 0.2385], ["C", 0.6667, 0.6667, 0.2385], ["C", 0.8333, 0.0, 0.2385], ["C", 0.6667, 0.1667, 0.2385], ["C", 0.8333, 0.5, 0.2385], ["C", 0.0, 0.8333, 0.2385], ["C", 0.0, 0.3333, 0.2385], ["H", 0.1667, 0.6667, 0.2623], ["H", 0.3333, 0.0, 0.2623], ["H", 0.1667, 0.1667, 0.2623], ["H", 0.3333, 0.5, 0.2623], ["H", 0.5, 0.8333, 0.2623], ["H", 0.5, 0.3333, 0.2623], ["H", 0.6667, 0.6667, 0.2623], ["H", 0.8333, 0.0, 0.2623], ["H", 0.6667, 0.1667, 0.2623], ["H", 0.8333, 0.5, 0.2623], ["H", 0.0, 0.8333, 0.2623], ["H", 0.0, 0.3333, 0.2623], ["O", 0.11, 0.2307, 0.7804], ["Y", 0.0307, 0.4107, 0.8708], ["Y", 0.7663, 0.8577, 0.8675], ["O", 0.6601, 0.3371, 0.9646], ["O", 0.635, 0.2445, 0.8974], ["O", 0.6777, 0.8554, 0.6477], ["Y", 0.5646, 0.3658, 0.7415], ["O", 0.0761, 0.7672, 0.7273], ["O", 0.9596, 0.2791, 0.9104], ["Y", 0.3228, 0.0322, 0.9335], ["O", 0.6849, 0.6368, 0.8447], ["O", 0.1722, 0.8273, 0.6475], ["O", 0.8194, 0.6606, 0.6502], ["O", 0.2829, 0.8182, 0.8255], ["Y", 0.8151, 0.3683, 0.8073], ["O", 0.1496, 0.3152, 0.9629], ["O", 0.1876, 0.9659, 0.7792], ["Y", 0.4595, 0.1282, 0.6784], ["Y", 0.0178, 0.2859, 0.7431], ["O", 0.2336, 0.039, 0.7034], ["Hf", 0.8294, 0.3135, 0.6765], ["O", 0.6781, 0.932, 0.7125], ["Y", 0.6825, 0.4715, 0.8745], ["O", 0.3559, 0.5685, 0.7977], ["O", 0.9069, 0.9033, 0.704], ["O", 0.8218, 0.6292, 0.9066], ["O", 0.9153, 0.1909, 0.6981], ["O", 0.6311, 0.7666, 0.9069], ["Hf", 0.2098, 0.6542, 0.7971], ["Y", 0.7265, 0.7534, 0.7327], ["O", 0.9966, 0.9122, 0.8453], ["O", 0.5273, 0.5462, 0.7523], ["O", 0.0016, 0.0075, 0.6495], ["O", 0.8465, 0.4222, 0.855], ["O", 0.6681, 0.2435, 0.7071], ["O", 0.1808, 0.8494, 0.9631], ["O", 0.2035, 0.1823, 0.914], ["O", 0.5259, 0.5194, 0.9663], ["O", 0.3282, 0.165, 0.6457], ["O", 0.6823, 0.0054, 0.8619], ["Y", 0.9383, 0.5547, 0.744], ["Hf", 0.5632, 0.0918, 0.8672], ["O", 0.3447, 0.1951, 0.965], ["Y", 0.2239, 0.8182, 0.8705], ["O", 0.5953, 0.189, 0.8269], ["Y", 0.5049, 0.8345, 0.9346], ["Y", 0.1692, 0.5086, 0.6764], ["O", 0.2159, 0.3821, 0.7132], ["O", 0.9999, 0.0021, 0.9641], ["O", 0.1379, 0.9014, 0.9039], ["Y", 0.5844, 0.5696, 0.8002], ["O", 0.9776, 0.4954, 0.9614], ["Y", 0.0392, 0.8298, 0.682], ["Hf", 0.9999, 0.1384, 0.9337], ["O", 0.668, 0.3304, 0.6492], ["Y", 0.0208, 0.6881, 0.9318], ["O", 0.1468, 0.2512, 0.853], ["Hf", 0.2172, 0.3532, 0.8126], ["Hf", 0.1323, 0.0724, 0.8737], ["O", 0.5351, 0.4747, 0.9092], ["Y", 0.3791, 0.1188, 0.8073], ["Y", 0.6288, 0.0777, 0.7403], ["Hf", 0.6265, 0.5313, 0.6765], ["O", 0.3353, 0.6615, 0.6454], ["O", 0.3221, 0.0717, 0.8583], ["O", 0.496, 0.0046, 0.9617], ["O", 0.4633, 0.1332, 0.7592], ["O", 0.3427, 0.6632, 0.9609], ["O", 0.4706, 0.3391, 0.696], ["O", 0.3329, 0.7944, 0.7632], ["Y", 0.2324, 0.231, 0.6818], ["O", 0.9805, 0.4748, 0.647], ["O", 0.4218, 0.9309, 0.8985], ["Y", 0.4834, 0.817, 0.6793], ["O", 0.1154, 0.6148, 0.8942], ["O", 0.1196, 0.5071, 0.7595], ["O", 0.7563, 0.5624, 0.7159], ["O", 0.7068, 0.4565, 0.7812], ["O", 0.3031, 0.6762, 0.7051], ["Y", 0.7925, 0.2995, 0.936], ["O", 0.8359, 0.1516, 0.9625], ["O", 0.9717, 0.4531, 0.7054], ["O", 0.0028, 0.6306, 0.7932], ["O", 0.7816, 0.7767, 0.7803], ["O", 0.9392, 0.0087, 0.8974], ["O", 0.8421, 0.6761, 0.9643], ["O", 0.4871, 0.4882, 0.6445], ["O", 0.3999, 0.3346, 0.81], ["O", 0.8244, 0.1604, 0.6465], ["Hf", 0.6794, 0.648, 0.9348], ["O", 0.1664, 0.3344, 0.647], ["Y", 0.3497, 0.3751, 0.938], ["Y", 0.9831, 0.8255, 0.8008], ["Y", 0.3434, 0.5808, 0.7417], ["O", 0.4378, 0.965, 0.7108], ["O", 0.0972, 0.4574, 0.8233], ["O", 0.8166, 0.2562, 0.7647], ["Hf", 0.2719, 0.9287, 0.7408], ["Hf", 0.8351, 1.0, 0.6771], ["O", 0.5669, 0.6563, 0.6956], ["O", 0.6671, 0.8162, 0.9634], ["O", 0.5023, 0.9959, 0.6472]]}, "definitions": "The barrier for holes is the channel's valence edge less the insulator's, and that for electrons is the insulator's conduction edge less the channel's. By our own rule, the glass's valence edge passes over one filled level for every 20 anions, which in oxides usually puts it 0.2 to 0.7 eV under the highest, and with nitrogen can put it further. Its conduction edge passes over up to as many empty levels that are spread over fewer than ten atoms.", "run_times": ["r²SCAN and HSE06 on the channel's crystal (8 atoms): 8 s on 16 vCPUs (Intel Xeon).", "melt, quench and vibrations of the glass with PET-MAD, 6 runs (98 atoms): 1,055 to 2,148 s each on 4 vCPUs (AMD EPYC, Intel Xeon).", "r²SCAN relaxation of the glass in the DFT code, 6 runs (98 atoms): 150 to 453 s each on 16 vCPUs (AMD EPYC, Intel Xeon).", "levels of the glass in the DFT code, once with HSE06 and twice with dielectric-dependent PBE0, 6 runs (98 atoms): 297 to 705 s each on 16 vCPUs (AMD EPYC, Intel Xeon).", "melt and quench of the insulator on the channel with PET-MAD, 10 runs (270 atoms): 966 to 1,802 s each on 16 vCPUs (AMD EPYC, Intel Xeon).", "r²SCAN relaxation of the stack in the DFT code, 10 runs (366 atoms): 234 to 799 s each on 16 vCPUs (AMD EPYC, Intel Xeon)."]}